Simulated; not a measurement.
{"formula": "Sc3PTe", "space_group": "P2_1/m", "property": "relaxed structure and formation energy", "method": {"name": "r²SCAN", "program": "dft", "known_error": "On compounds other than oxides and halides in our tests, it missed measured formation enthalpies by 0.06 eV per atom and volumes by 1.6% on average. Its competing phases and elements may have used any of our builds. Put on one zero, their energies agreed within 0.13 meV per atom in nine of ten, but about one magnetic run in fifty ended in another state."}, "notes": ["A learned potential took the relaxation's first steps, and DFT finished it. No distortion of lower symmetry was looked for, except any that an order of spins or orbitals brings, so the crystal may be unstable against one.", "The values with spin–orbit coupling rest on a further run, with no atom moved and the spins started along c. All the others leave it out.", "The hull is built from a list of measured and predicted phases of these elements, in the same method. Most of those were relaxed by a learned potential and then loosely by DFT, which in a few left the potential's cell as it was.", "In our tests the cohesive energies of 22 transition metals missed by 0.4 eV per atom on average, and a compound carries its elements' errors in proportion.", "The states at the Fermi level are averaged over about 0.1 eV.", "A label such as Sc1 counts that element's sites, in the structure's order.", "The formation energy is relative to hcp Sc (ferromagnetic in r²SCAN, unlike the real metal; the moments lower that metal by about 40 meV per Sc atom), black P (measured enthalpies usually start from red P or else from white P, which lies higher) and trigonal Te.", "Our list of phases has no other structure of this formula, so none was compared."], "caution": "Some of these results are doubtful; see the notes after them.", "values": {"formation_energy_eV_per_atom": -1.237, "energy_above_hull_meV_per_atom": 55, "cohesive_energy_eV_per_atom": 4.79, "band_gap_eV": 0.0, "states_at_fermi_level_per_eV_per_atom": 0.53, "unenhanced_sommerfeld_coefficient_mJ_per_K2_per_mol_of_atoms": 1.25, "density_g_per_cm3": 4.47, "volume_Å3_per_atom": 21.81, "magnetic_order": "antiferromagnetic", "kind_of_order_is_decided_in_this_method": false, "net_moment_μB_per_formula_unit": 0.0, "formation_energy_with_spin_orbit_eV_per_atom": -1.233, "band_gap_with_spin_orbit_eV": 0.0, "states_at_fermi_level_with_spin_orbit_per_eV_per_atom": 0.53, "dimensions_of_bonding": 3, "is_polar": false, "nearest_neighbours_Å": {"Sc–P": 2.61, "Sc–Te": 2.99}, "neighbours": {"Sc1": "3 P (2 at 2.62 and 1 at 2.65 Å), 2 Te at 3.02 Å and 6 Sc at 3.16 to 3.40 Å", "Sc2": "3 P (2 at 2.61 and 1 at 2.70 Å), 2 Te at 2.99 Å and 6 Sc at 3.16 to 3.45 Å", "Sc3": "1 P at 2.82 Å, 4 Te (2 at 3.00, 1 at 3.17 and 1 at 3.28 Å) and 6 Sc (2 at 3.31, 2 at 3.38 and 2 at 3.41 Å)", "P": "7 Sc at 2.61 to 2.82 Å", "Te": "8 Sc at 2.99 to 3.28 Å"}, "lowest_mixture_of_other_formulas": [{"formula": "Sc2PTe", "space_group": "P6_3/mmc", "share_of_atoms": 0.8, "formation_energy_eV_per_atom": -1.615, "structure_is_by_analogy": true}, {"formula": "Sc", "share_of_atoms": 0.2}], "energy_above_that_mixture_meV_per_atom": 55}, "structure": {"cell": {"a": 6.351, "b": 3.942, "c": 8.748, "beta": 95.28}, "sites": [["Sc", "2e", 0.0164, 0.25, 0.1593], ["Sc", "2e", 0.5197, 0.25, 0.1627], ["Sc", "2e", 0.6925, 0.25, 0.5894], ["P", "2e", 0.7392, 0.25, 0.9128], ["Te", "2e", 0.2098, 0.25, 0.6527]], "relaxed_in": "r²SCAN", "before_relaxation": {"source": "a calculated one from the Alexandria database", "space_group": "P2_1/m", "cell": {"a": 6.404, "b": 3.939, "c": 8.672, "beta": 95.79}, "sites": [["Sc", "2e", 0.0168, 0.25, 0.1597], ["Sc", "2e", 0.5181, 0.25, 0.1624], ["Sc", "2e", 0.6865, 0.25, 0.5899], ["P", "2e", 0.7398, 0.25, 0.9118], ["Te", "2e", 0.207, 0.25, 0.651]]}}, "notes_on_the_results": {"notes": ["Through their 3 P and 2 Te, Sc1 and Sc2 each share a face with 1 Sc, edges with 8 Sc, and corners with 13 Sc (Sc–P/Te–Sc 115 to 163°). Through its 1 P and 4 Te, Sc3 shares edges with 10 Sc, and corners with 14 Sc (Sc–Te/P–Sc 82 to 163°).", "The magnetic order is undecided, since the lowest states are too close to rank with confidence. DFT often gives a metal weak moments that the real one lacks, so this one's may not be real."]}, "run_times": {"relaxation_and_ground_state": ["The learned potential PET-MAD, first guess at the structure, which DFT may not use (10 atoms): 13 s on 4 vCPUs (AMD EPYC).", "r²SCAN single point, 2 runs (10 atoms): 7 s (144 k-points, light settings) and 12 s (48 k-points, spin-polarised) on 4 vCPUs (AMD EPYC).", "r²SCAN single point, 14 runs (spin-polarised): from 7 s (10 atoms, 144 k-points, light settings) to 69 s (20 atoms, 72 k-points, light settings) on 16 vCPUs (AMD EPYC), summing to 5.4 min.", "r²SCAN relaxation, 2 runs (spin-polarised): 33 s (10 atoms, 192 k-points, 6 steps) and 76 s (20 atoms, 220 k-points, 5 steps) on 16 vCPUs (AMD EPYC).", "r²SCAN single point with band energies (20 atoms, 220 k-points, bands at 165 k-points, spin-polarised): 66 s on 16 vCPUs (AMD EPYC).", "r²SCAN single point with density of states (20 atoms, 48 k-points, 384-point k-mesh for the density of states, spin-polarised): 44 s on 16 vCPUs (AMD EPYC).", "r²SCAN+SOC single point with density of states (20 atoms, 48 k-points, 384-point k-mesh for the density of states): 2.3 min on 16 vCPUs (AMD EPYC).", "Together these used 3.1 vCPU-hours."]}}